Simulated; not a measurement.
{"formula": "La2NiPt", "space_group": "P2_1/m", "property": "relaxed structure and formation energy", "method": {"name": "r²SCAN", "program": "our DFT code", "known_error": "On alloys and other crystals with few anions or none in our tests, it missed measured formation enthalpies by 0.05 eV per atom and volumes by 1.5% on average. Its competing phases and elements may have used any of our builds. Put on one zero, their energies agreed within 0.13 meV per atom in nine of ten, but about one magnetic run in fifty ended in another state."}, "notes": ["A learned potential took the relaxation's first steps, and DFT finished it. No distortion of lower symmetry was looked for, except any that an order of spins or orbitals brings, so the crystal may be unstable against one.", "The values with spin–orbit coupling rest on a further run, with no atom moved. All the others leave it out. In our tests on six compounds, our DFT code and VASP differed by 0.01 eV per atom on average in the coupling's effect on the formation energy.", "The hull is built from a list of measured and predicted phases of these elements, in the same method. Most of those were relaxed by a learned potential and then loosely by DFT, which in a few left the potential's cell as it was.", "In our tests the cohesive energies of 22 transition metals missed by 0.4 eV per atom on average, and a compound carries its elements' errors in proportion.", "The states at the Fermi level are averaged over about 0.1 eV.", "A label such as La1 counts that element's sites, in the structure's order.", "The formation energy is relative to double hcp La, ferromagnetic fcc Ni and fcc Pt."], "values": {"formation_energy_eV_per_atom": -0.763, "energy_above_hull_meV_per_atom": 6, "cohesive_energy_eV_per_atom": 5.31, "band_gap_eV": 0.0, "states_at_fermi_level_per_eV_per_atom": 0.78, "unenhanced_sommerfeld_coefficient_mJ_per_K2_per_mol_of_atoms": 1.84, "density_g_per_cm3": 9.15, "volume_Å3_per_atom": 24.12, "magnetic_order": "none", "formation_energy_with_spin_orbit_eV_per_atom": -0.751, "band_gap_with_spin_orbit_eV": 0.0, "states_at_fermi_level_with_spin_orbit_per_eV_per_atom": 0.75, "dimensions_of_bonding": 3, "is_polar": false, "nearest_neighbours_Å": {"Ni–Pt": 2.86, "La–Ni": 3.0}, "neighbours": {"La1": "4 Ni (2 at 3.00 and 2 at 3.12 Å), 3 Pt (2 at 3.04 and 1 at 3.09 Å) and 8 La at 3.73 to 4.01 Å", "La2": "3 Ni (2 at 3.02 and 1 at 3.12 Å), 4 Pt (2 at 3.04 and 2 at 3.11 Å) and 8 La at 3.71 to 4.01 Å", "Ni": "2 Pt at 2.86 Å and 7 La (2 at 3.00, 2 at 3.02 and 3 at 3.12 Å)", "Pt": "2 Ni at 2.86 Å and 7 La (4 at 3.04, 1 at 3.09 and 2 at 3.11 Å)"}, "lowest_mixture_of_other_formulas": [{"formula": "La4Pt3", "space_group": "R-3c", "share_of_atoms": 0.583, "formation_energy_eV_per_atom": -1.126, "structure_is_from": "Alexandria"}, {"formula": "La7Ni16", "space_group": "I-42m", "share_of_atoms": 0.213, "formation_energy_eV_per_atom": -0.278, "structure_is_from": "the Materials Project"}, {"formula": "LaNi", "space_group": "Cmcm", "share_of_atoms": 0.204, "formation_energy_eV_per_atom": -0.264, "structure_is_from": "the Materials Project"}], "energy_above_that_mixture_meV_per_atom": 6}, "structure": {"cell": {"a": 5.867, "b": 4.429, "c": 7.9, "beta": 109.97}, "sites": [["La", "2e", 0.2277, 0.25, 0.4358], ["La", "2e", 0.23, 0.25, 0.929], ["Ni", "2e", 0.6626, 0.25, 0.2928], ["Pt", "2e", 0.6669, 0.25, 0.7909]], "relaxed_in": "r²SCAN", "before_relaxation": {"source": "a calculated one from the Alexandria database", "space_group": "P2_1/m", "cell": {"a": 5.874, "b": 4.455, "c": 7.928, "beta": 109.59}, "sites": [["La", "2e", 0.2285, 0.25, 0.4352], ["La", "2e", 0.2305, 0.25, 0.9298], ["Ni", "2e", 0.6642, 0.25, 0.2925], ["Pt", "2e", 0.668, 0.25, 0.7913]]}}, "notes_on_the_results": {"notes": ["Another structure of this formula, one from the Materials Project in space group Amm2, lies 4 meV per atom above the crystal, which counts as a tie, and has nearly the same volume.", "No lower state came from starting with parallel or opposed spins."]}, "run_times": {"relaxation_and_ground_state": ["The learned potential PET-OMat, first guess at the structure, which DFT may not use (8 atoms): 11 s on 4 vCPUs (Intel Xeon).", "Our DFT code, r²SCAN single point, 18 runs (8 atoms): from 12 s (168 k-points, light settings) to 44 s (160 k-points, spin-polarised, light settings) on 4 vCPUs (AMD EPYC), summing to 8.1 min.", "Our DFT code, r²SCAN single point, 3 runs: from 15 s (8 atoms, 490 k-points) to 24 s (16 atoms, 84 k-points, spin-polarised, light settings) on 16 vCPUs (AMD EPYC), summing to 60 s.", "Our DFT code, r²SCAN relaxation (8 atoms, 210 k-points, 4 steps): 10 s on 16 vCPUs (AMD EPYC).", "Our DFT code, r²SCAN single point with band energies (8 atoms, 240 k-points, bands at 324 k-points): 17 s on 16 vCPUs (AMD EPYC).", "Our DFT code, r²SCAN single point with density of states (8 atoms, 96 k-points, 768-point k-mesh for the density of states): 13 s on 16 vCPUs (AMD EPYC).", "Our DFT code, r²SCAN+SOC single point with density of states (8 atoms, 96 k-points, 768-point k-mesh for the density of states): 48 s on 16 vCPUs (AMD EPYC).", "Together these used 73 vCPU-minutes."]}}